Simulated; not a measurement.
{"formula": "(NH4)2Mg3(SO4)3(OH)2·2H2O", "space_group": "Cmc2_1", "property": "point defect", "of": {"defect": "Li on Mg's site", "site": ["Mg", "4a", 0, 0.1984, 0.26]}, "method": {"name": "r²SCAN+rVV10 supercell at one k-point, searched from several starting structures in PBEsol, corrected for its size, and set against HSE06's band edges", "program": "VASP 6.6.1, with our DFT code for the band edges and the permittivity, and pydefect 0.10.1 for the correction", "known_error": "Twenty-four acceptors' levels were 0.26 eV from measured ones on average, and mostly too deep; formation energies were 0.5 eV off for Schottky and Frenkel pairs, nearly all in halides, and a like calculation of neutral oxygen vacancies was 0.8 eV off."}, "notes": ["Only the nearest neighbours are listed, so longer bonds may be left out.", "The remaining notes are on the crystal's structure and ground state.", "The gap in r²SCAN+rVV10 is typically 20 to 30% too narrow, by our tests."], "caution": "Some of these results are doubtful; see the notes after them.", "values": {"stable_charges": null, "transition_levels": null, "formation_energy_with_fermi_level_at_valence_band_top_eV": null, "formation_energy_with_fermi_level_in_mid_gap_eV": null}, "structure": {"cell": {"a": 17.955, "b": 7.447, "c": 9.773}, "sites": [["N", "8b", 0.1943, 0.0357, 0.0023], ["H", "4a", 0, 0.1958, 0.5068], ["H", "4a", 0, 0.473, 0.7565], ["H", "8b", 0.084, 0.1664, 0.7125], ["H", "8b", 0.1631, 0.2575, 0.7113], ["H", "8b", 0.1571, 0.0532, 0.5458], ["H", "8b", 0.219, 0.0207, 0.4177], ["H", "8b", 0.1677, 0.1528, 0.9777], ["H", "8b", 0.2354, 0.059, 0.0731], ["Mg", "4a", 0, 0.1984, 0.26], ["Mg", "8b", 0.085, 0.4602, 0.5432], ["S", "4a", 0, 0.1879, 0.939], ["S", "8b", 0.1725, 0.2994, 0.2694], ["O", "4a", 0, 0.0772, 0.8125], ["O", "4a", 0, 0.0707, 0.0606], ["O", "4a", 0, 0.3074, 0.4555], ["O", "4a", 0, 0.4531, 0.1753], ["O", "8b", 0.0672, 0.3026, 0.9363], ["O", "8b", 0.1136, 0.1605, 0.2592], ["O", "8b", 0.1189, 0.2325, 0.6549], ["O", "8b", 0.1605, 0.4091, 0.3931], ["O", "8b", 0.1711, 0.413, 0.1447], ["O", "8b", 0.2455, 0.209, 0.279]], "relaxed_in": "r²SCAN+rVV10", "starting_structure": "a measured one from the Crystallography Open Database"}, "ground_state": {"method": "r²SCAN+rVV10", "program": "our DFT code", "energy_above_hull_meV_per_atom": 0, "magnetic_order": "none"}, "notes_on_the_results": {"notes": ["Charges from +1 to −1 were calculated, in a supercell of 152 atoms whose images lie 9.7 Å apart. There, at one mean-value k-point, away from Γ, VASP relaxed nine defect structures with PBEsol, and then, with r²SCAN+rVV10, the best at each charge that the defect held. A relaxation stops, often at its first step in the second functional, once it is predicted to gain under 4 meV more in the first or 8 meV in the second, and that gain is counted. One that runs out of steps may have up to 50 meV left. The size correction (after Kumagai and Oba) uses a static permittivity of 5.7 to 8.6 by axis. Of two sites it is on the one that is lowest at a charge of −1, by 0.03 eV in PBEsol. Its other charges were started only there, and on another site its levels may differ.", "The band edges are HSE06's, by our DFT code, 7.2 eV apart. Aligned by the mean electrostatic potential, HSE06's valence-band top lies 0.84 eV below r²SCAN+rVV10's, and its conduction-band bottom 0.48 eV above r²SCAN+rVV10's, whose gap is 5.91 eV with the supercell's settings. Unless it is said below, a deep level stays put while those edges move, so its depth changes by that edge's shift.", "The defect's levels aren't settled, since at a charge of +1 and 0 a run didn't finish or didn't settle.", "The study goes on without counting those runs of the defect, so none of the numbers below is settled. As the Fermi level rises through the gap, the defect's charge goes from 0 to −1. (0/−1) lies 2.29 eV above the valence-band top and 4.94 eV below the conduction-band bottom: its hole traps itself on a single O (one with 1 H, 1 Li and 2 Mg neighbours). That comes from the closed shell's own orbital, counted from the band edge, which avoids the self-interaction that spreads such a carrier. This level moves with that edge, so HSE06's shift is no part of its depth. A missing state could only deepen the acceptor level.", "At a charge of −1, it has 6 O at 2.09 to 2.32 Å and 2 H at 2.25 to 2.28 Å, where Mg had 6 O at 2.06 to 2.17 Å and 2 H at 2.41 to 2.45 Å. At a charge of 0 the defect has the trapped hole. 83% of its orbital is on one O, with 11% on another O nearby. The first O's bond to H, of 0.97 Å, lengthens by 0.02 Å, its 2 bonds to Mg, of 2.02 Å, lengthen by 0.13 Å, and its bond to Li, of 2.14 Å, lengthens by 0.64 Å. The O moves 0.30 Å relative to those neighbours.", "Formation energy, not settled: 0.78 eV with the Fermi level in mid-gap (2.11 eV at the valence-band top and −2.83 eV at the conduction-band bottom), with chemical potentials, counted from the elements at 0 K, of −2.60 eV for Li and −3.99 eV for Mg, in equilibrium with elemental S, solid Mg(OH)₂ from the Materials Project, solid MgSO₄·H₂O from the Materials Project, solid MgSO₄·7H₂O from the Materials Project and solid Li₂SO₄·H₂O from the Materials Project. By these energies the crystal can't form from H₂, N₂ and O₂ at 1000 K and 1 bar (−0.71 eV for H, −1.03 eV for N and −1.10 eV for O), so the growth that needs the least of those gases is taken, whether or not it is the best. Where the energy is below zero, the defect would form until it had moved the Fermi level.", "At a charge of 0 the defect can capture an electron from the conduction-band bottom, which frees 4.94 eV. Its luminescence isn't settled, since its levels aren't, so these numbers are only for information. The atoms then move, by 3.1 amu^½ Å in mass-weighted distance, and give 1.66 eV to phonons, so the emission peaks at 3.29 eV. Of that relaxation, 0.43 eV is the correction for the cell's size, mostly for the ions' polarisation beyond it. The motion and its forces are only those within the cell. By the forces that set off that motion, the phonons' mean energy is 94 meV, and so the Huang–Rhys factor is 18. That makes the band 0.93 eV wide at half its height in the cold, and 0.96 eV at 300 K. The two states' parabolas cross 1.6 eV up, which is the classical barrier to capture without light. Any error in HSE06's gap passes into these energies.", "At a charge of +1 and 0 at least one starting structure didn't settle, or rearranged the whole cell, and is left out."]}, "run_times": {"this_property": ["Our DFT code, r²SCAN single point, 2 runs (76 atoms): 16 s (3×3×3 k-mesh) and 31 s (72 k-points) on 16 vCPUs (AMD EPYC).", "Our DFT code, r²SCAN single point with band energies, 4 runs (76 atoms): from 21 s (3×3×3 k-mesh, bands at 10 k-points) to 41 s (3×3×3 k-mesh, bands at 34 k-points) on 16 vCPUs, summing to 2.0 min.", "Our DFT code, HSE06 single point with band energies (76 atoms, 12 k-points, bands at 1 k-point): 2.6 min on 32 vCPUs (Intel Xeon).", "Our DFT code, r²SCAN DFPT Γ-point phonons, permittivity and Born charges with their ground state (76 atoms, 3×3×3 k-mesh, further k-points of its own for the field's response): 18 min on 16 vCPUs (Intel Xeon).", "pydefect, finite-size charge corrections, 15 runs: 2 to 4 s each on 4 vCPUs, summing to 45 s.", "Its runs, timed or not, include those on the perfect crystal, and any on an element, but not those behind its hull of competing phases."]}}